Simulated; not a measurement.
{"material": "amorphous SiO₂/largely crystalline HfO₂ with an oxide layer of 50% Ba and 50% Y", "family": "dipole layers between amorphous silica and largely crystalline hafnia", "design": {"dopant": "Y", "codopant": "Ba", "share": 50}, "added_cations_1e14_per_cm2": {"Ba": 3.63, "Y": 3.63}, "method": "Learned potentials made this structure. NEP89 quenched the two films, and PET-MAD relaxed them, and then, with every mass set to 25 u, melted the middle of the stack at 5000 K, held it at 3200 K for 4.5 ps, cooled it to 1400 K in 9 ps and then to 100 K, and relaxed it. r²SCAN at 500 eV (PAW, Γ point, dipole correction) then relaxed it for up to 12 steps, towards 0.12 eV/Å. Atoms tagged 0 stayed where the potentials put them, and those tagged 2 moved as one body. The undoped stacks' and crystalline oxides' values were calculated beforehand in the DFT code, with the same PAW files. A threshold shift is the vacuum step of a blank, which is the same stack with a layer of HfO₂, less this stack's.", "check_against_measurements": "This method missed its check: for six elements, differences between mean shifts were 0.32 V off, where 0.25 was allowed and predicting no change gives 0.44. That supports a large change's direction, and not its size. The other quantities are unchecked. No measured shift was compared for Ba. Measured with Y alone, in other stacks: −0.14 V for 0.1 nm of its oxide, and −0.22 V for 0.7 nm (Zheng et al., IEEE Transactions on Electron Devices, 2022).", "limits": "There is no silicon channel, gate metal or fixed charge, and the layer was put at the interface by hand. The potentials have no explicit long-range electrostatics. PET-MAD's energies favour large dipoles more than r²SCAN's do, so it probably exaggerates differences between layers. The slab's free faces can set its gap. The melt's height is fixed by an assumed volume for each oxide, which the added thickness mostly repeats.", "note": "This is one small glass. Its step scatters from glass to glass by 0.6 to 1.2 V, depending on the layer, so only the mean of many is a prediction. A state's shares are as the DFT code divides it among the atoms, and another division would give other shares.", "zero_of_the_shifts": "The blank only adds HfO₂ to HfO₂, which should shift nothing, yet its vacuum step lies 0.26 ± 0.05 V from that of the stack with no layer, for an unknown cause. So the zero of these shifts is unsure by about that much, and those from the blank were mostly more negative than the measured ones.", "threshold_shift_of_all_cells_V": {"mean": -1.091, "standard_error": 0.063, "cells": 128, "mean_from_the_stack_with_no_layer": -0.827}, "r2SCAN": {"vacuum_step_hafnia_less_silica_eV": 0.041, "slab_gap_eV": 4.085, "highest_filled_state_shares": {"Si": 0.0, "O": 0.95, "Hf": 0.05, "Y": 0.0, "Ba": 0.0}, "lowest_empty_state_shares": {"Si": 0.1, "O": 0.67, "Hf": 0.11, "Y": 0.05, "Ba": 0.07}, "threshold_shift_V": -1.657, "largest_force_left_eV_per_angstrom": 0.079, "dopants": {"Ba": {"effective_coordination_number": 5.63, "oxygen_bond_angstrom": 2.727, "share_of_its_oxygens_on_Si": 0.53, "share_of_its_oxygens_on_Hf": 0.42}, "Y": {"effective_coordination_number": 5.24, "oxygen_bond_angstrom": 2.283, "share_of_its_oxygens_on_Si": 0.37, "share_of_its_oxygens_on_Hf": 0.68}}, "Si_O_Si_bridges": 43, "oxygens_on_one_Si": 10, "O_O_bonds": 0}, "structure_from_the_learned_potentials": {"cell_angstrom": [10.5, 10.5, 29.0], "elements": "Si O Si O O O O O O Si O O O O Si Si O Si O Si O O O O Si O Si Si O O Si O O Si Si Si O O O Si O Si O O O Si Si Si Si O O O O O O O O O O O Si Si O O Si O O Si O O O O Hf O O O O O O O O O O O Hf Hf Hf O Hf O O O O O Hf Hf O O Hf O Hf O O O Hf O O O O Hf Hf O O Hf O O O O Hf Hf O O Hf Hf O O Hf O O Hf O O O Hf Hf O O O Hf O Hf O Hf O Y Y O O Ba O Y O O Ba O Ba Ba O Y O O O", "tags": "111010101100101011100001100001100000100110101101111001101110001000011100111121222112111212221112212122221211222122212111211211122111122112212222111111111111111111", "positions_angstrom": [[4.7, 9.65, 11.421], [0.029, 0.932, 10.152], [4.007, 2.645, 16.321], [9.895, 1.526, 5.956], [6.957, 1.756, 11.486], [2.95, 8.216, 5.234], [3.821, 8.362, 16.0], [3.954, 6.67, 8.658], [9.194, 6.098, 11.619], [10.141, 1.072, 11.752], [7.539, 0.433, 5.187], [5.524, 9.154, 5.159], [9.436, 2.588, 11.818], [8.316, 4.594, 7.599], [7.41, 0.234, 11.243], [4.426, 3.384, 8.482], [3.592, 2.898, 12.45], [7.25, 4.488, 8.794], [2.127, 2.346, 10.238], [0.412, 2.685, 6.499], [1.203, 8.597, 7.145], [1.874, 0.763, 8.123], [1.94, 2.366, 6.082], [7.12, 5.722, 9.869], [7.637, 5.864, 11.443], [10.326, 4.081, 5.934], [7.068, 9.426, 5.629], [8.041, 10.284, 8.228], [0.317, 2.795, 8.128], [4.96, 8.845, 9.996], [3.402, 3.85, 13.792], [9.375, 7.399, 7.179], [2.1, 6.208, 6.728], [9.219, 7.242, 5.562], [4.06, 9.236, 5.888], [2.875, 1.327, 6.933], [2.967, 2.838, 15.033], [3.12, 4.274, 8.153], [8.546, 5.795, 5.237], [7.957, 3.007, 11.287], [6.254, 9.882, 11.967], [1.636, 7.568, 5.955], [7.552, 10.227, 9.735], [5.764, 4.244, 8.128], [7.886, 3.31, 9.716], [3.552, 2.166, 11.019], [8.265, 1.59, 6.064], [3.922, 8.302, 8.882], [1.304, 7.484, 10.175], [4.576, 3.023, 10.061], [4.018, 0.613, 11.13], [0.289, 7.352, 5.029], [3.415, 0.221, 5.889], [1.361, 7.261, 11.752], [2.489, 8.513, 9.637], [9.588, 9.929, 7.893], [7.394, 4.285, 12.14], [0.701, 0.835, 12.885], [8.85, 0.006, 11.968], [7.849, 1.303, 7.643], [10.303, 8.498, 7.942], [2.657, 5.803, 8.203], [1.599, 6.041, 9.41], [7.112, 9.356, 7.261], [8.732, 4.411, 6.055], [4.313, 8.902, 7.44], [8.168, 8.371, 5.028], [1.05, 1.727, 9.167], [3.975, 8.738, 12.475], [10.455, 8.079, 9.5], [4.19, 2.051, 7.579], [7.878, 3.098, 5.563], [7.114, 1.496, 16.28], [4.202, 0.734, 20.184], [0.755, 6.018, 20.327], [0.695, 0.594, 20.407], [0.721, 4.234, 23.972], [0.455, 8.205, 19.084], [4.223, 4.234, 23.972], [0.722, 9.483, 23.972], [9.474, 1.824, 21.962], [4.271, 5.878, 20.402], [5.819, 5.798, 18.337], [7.722, 9.482, 23.971], [7.622, 9.287, 17.778], [3.95, 4.594, 18.886], [5.878, 7.276, 19.773], [4.224, 9.482, 23.972], [2.323, 7.393, 19.731], [5.973, 9.8, 22.152], [5.971, 1.827, 21.962], [9.474, 9.799, 22.151], [7.812, 8.248, 19.57], [4.786, 4.675, 14.075], [9.102, 6.456, 16.063], [2.472, 8.332, 23.543], [4.219, 7.042, 23.91], [2.257, 9.918, 18.501], [9.474, 3.083, 23.544], [2.61, 3.328, 19.433], [4.223, 5.667, 22.442], [7.725, 4.233, 23.972], [7.725, 7.041, 23.912], [4.224, 1.793, 23.919], [9.497, 6.914, 19.766], [2.472, 4.552, 22.154], [7.182, 6.387, 15.557], [3.495, 1.568, 17.411], [9.474, 4.547, 22.15], [5.973, 3.082, 23.545], [9.474, 8.332, 23.543], [8.088, 2.128, 14.716], [0.723, 7.041, 23.916], [4.224, 0.42, 22.446], [2.467, 7.078, 21.958], [4.164, 8.367, 19.7], [0.724, 1.792, 23.918], [4.218, 4.165, 16.877], [7.466, 4.497, 18.608], [0.37, 9.936, 17.723], [2.475, 1.83, 21.964], [10.18, 7.342, 14.562], [9.482, 1.484, 19.725], [2.473, 3.084, 23.547], [7.183, 10.034, 15.886], [6.206, 0.545, 18.092], [2.314, 1.392, 19.408], [5.974, 4.55, 22.154], [5.974, 7.075, 21.96], [5.973, 1.541, 19.854], [5.72, 3.393, 19.268], [0.588, 1.538, 18.183], [7.398, 3.555, 16.832], [7.724, 0.417, 22.445], [0.722, 5.669, 22.442], [7.721, 0.63, 20.361], [2.945, 6.287, 18.2], [7.723, 1.791, 23.914], [0.724, 0.42, 22.445], [0.76, 10.247, 15.904], [7.725, 5.666, 22.443], [9.476, 7.075, 21.96], [5.973, 8.332, 23.542], [2.474, 9.804, 22.155], [0.175, 5.807, 13.131], [4.891, 6.613, 16.446], [7.687, 5.79, 20.301], [8.594, 3.162, 19.475], [0.255, 2.156, 15.208], [5.371, 2.088, 15.611], [7.19, 4.17, 14.618], [6.666, 6.805, 12.272], [2.173, 4.856, 13.484], [7.765, 8.653, 13.843], [5.896, 8.221, 17.779], [1.915, 9.043, 14.056], [4.206, 6.259, 11.802], [9.369, 4.825, 14.797], [4.22, 9.737, 17.656], [9.077, 5.784, 18.027], [9.198, 8.347, 16.988], [8.935, 0.357, 18.036]]}, "structure_after_r2SCAN": {"cell_angstrom": [10.5, 10.5, 29.0], "elements": "Si O Si O O O O O O Si O O O O Si Si O Si O Si O O O O Si O Si Si O O Si O O Si Si Si O O O Si O Si O O O Si Si Si Si O O O O O O O O O O O Si Si O O Si O O Si O O O O Hf O O O O O O O O O O O Hf Hf Hf O Hf O O O O O Hf Hf O O Hf O Hf O O O Hf O O O O Hf Hf O O Hf O O O O Hf Hf O O Hf Hf O O Hf O O Hf O O O Hf Hf O O O Hf O Hf O Hf O Y Y O O Ba O Y O O Ba O Ba Ba O Y O O O", "tags": "111010101100101011100001100001100000100110101101111001101110001000011100111121222112111212221112212122221211222122212111211211122111122112212222111111111111111111", "positions_angstrom": [[4.686, 9.618, 11.405], [-0.006, 0.946, 10.122], [3.674, 2.25, 16.045], [9.895, 1.526, 5.956], [6.908, 1.73, 11.411], [2.95, 8.216, 5.234], [3.478, 7.971, 15.719], [3.954, 6.67, 8.658], [9.03, 6.185, 11.652], [10.1, 1.083, 11.723], [7.539, 0.433, 5.187], [5.524, 9.154, 5.159], [9.382, 2.599, 11.788], [8.316, 4.594, 7.599], [7.371, 0.204, 11.234], [4.426, 3.384, 8.482], [3.626, 2.837, 12.395], [7.241, 4.493, 8.78], [2.12, 2.338, 10.223], [0.412, 2.685, 6.499], [1.203, 8.597, 7.145], [1.874, 0.763, 8.123], [1.94, 2.366, 6.082], [7.09, 5.734, 9.82], [7.498, 5.863, 11.418], [10.326, 4.081, 5.934], [7.068, 9.426, 5.629], [8.041, 10.284, 8.228], [0.317, 2.795, 8.128], [4.967, 8.828, 9.977], [3.234, 3.738, 13.705], [9.375, 7.399, 7.179], [2.1, 6.208, 6.728], [9.219, 7.242, 5.562], [4.06, 9.236, 5.888], [2.875, 1.327, 6.933], [2.638, 2.656, 14.804], [3.12, 4.274, 8.153], [8.546, 5.795, 5.237], [7.901, 2.983, 11.234], [6.232, 9.842, 11.966], [1.636, 7.568, 5.955], [7.529, 10.198, 9.722], [5.764, 4.244, 8.128], [7.881, 3.305, 9.673], [3.554, 2.118, 10.974], [8.265, 1.59, 6.064], [3.918, 8.294, 8.885], [1.274, 7.459, 10.167], [4.577, 2.997, 10.04], [4.02, 0.574, 11.046], [0.289, 7.352, 5.029], [3.415, 0.221, 5.889], [1.272, 7.196, 11.733], [2.477, 8.478, 9.64], [9.588, 9.929, 7.893], [7.295, 4.257, 12.056], [0.673, 0.846, 12.832], [8.827, 0.005, 11.927], [7.849, 1.303, 7.643], [10.303, 8.498, 7.942], [2.657, 5.803, 8.203], [1.574, 6.028, 9.384], [7.112, 9.356, 7.261], [8.732, 4.411, 6.055], [4.313, 8.902, 7.44], [8.168, 8.371, 5.028], [1.04, 1.724, 9.162], [3.884, 8.728, 12.414], [10.438, 8.08, 9.494], [4.19, 2.051, 7.579], [7.878, 3.098, 5.563], [6.734, 1.129, 15.953], [3.83, 0.322, 19.862], [0.365, 5.594, 20.037], [0.305, 0.158, 20.106], [0.327, 3.814, 23.677], [0.11, 7.786, 18.804], [3.828, 3.814, 23.677], [0.328, 9.063, 23.678], [9.08, 1.405, 21.668], [3.852, 5.496, 20.104], [5.457, 5.429, 18.059], [7.328, 9.062, 23.677], [7.228, 8.946, 17.546], [3.586, 4.184, 18.609], [5.501, 6.892, 19.489], [3.829, 9.063, 23.677], [1.964, 6.924, 19.442], [5.579, 9.38, 21.858], [5.576, 1.407, 21.668], [9.079, 9.38, 21.857], [7.428, 7.863, 19.305], [4.575, 4.596, 14.132], [8.896, 6.119, 15.913], [2.077, 7.912, 23.248], [3.825, 6.623, 23.615], [1.859, 9.569, 18.146], [9.079, 2.663, 23.25], [2.251, 2.905, 19.114], [3.829, 5.248, 22.147], [7.33, 3.813, 23.678], [7.331, 6.621, 23.618], [3.83, 1.373, 23.624], [9.135, 6.539, 19.51], [2.078, 4.132, 21.859], [7.004, 6.037, 15.37], [3.095, 1.145, 17.062], [9.079, 4.127, 21.855], [5.579, 2.662, 23.251], [9.079, 7.912, 23.249], [7.782, 1.817, 14.46], [0.328, 6.621, 23.622], [3.83, 0.001, 22.152], [2.072, 6.658, 21.664], [3.764, 7.962, 19.378], [0.329, 1.372, 23.623], [3.958, 3.72, 16.667], [7.087, 4.119, 18.362], [-0.046, 9.551, 17.45], [2.08, 1.41, 21.669], [10.092, 7.03, 14.506], [9.098, 1.104, 19.464], [2.078, 2.664, 23.252], [6.881, 9.669, 15.62], [5.834, 0.191, 17.783], [1.925, 0.974, 19.134], [5.58, 4.13, 21.859], [5.579, 6.656, 21.666], [5.592, 1.16, 19.571], [5.361, 3.025, 19.035], [0.199, 1.197, 17.92], [7.018, 3.152, 16.586], [7.33, -0.002, 22.15], [0.328, 5.25, 22.148], [7.325, 0.227, 20.06], [2.56, 5.843, 17.88], [7.328, 1.371, 23.62], [0.33, -0.0, 22.151], [0.201, 9.935, 15.616], [7.331, 5.247, 22.148], [9.082, 6.655, 21.666], [5.578, 7.913, 23.248], [2.08, 9.384, 21.86], [0.043, 5.58, 13.048], [4.585, 6.213, 16.128], [7.295, 5.406, 20.014], [8.205, 2.776, 19.211], [-0.045, 1.979, 15.27], [4.978, 1.658, 15.268], [6.995, 3.915, 14.461], [6.473, 6.754, 12.228], [2.084, 4.778, 13.285], [7.933, 8.49, 13.707], [5.534, 7.853, 17.508], [1.751, 8.937, 13.913], [4.026, 6.242, 11.832], [9.206, 4.503, 14.65], [3.852, 9.338, 17.397], [8.762, 5.365, 17.805], [8.843, 8.01, 16.783], [8.565, -0.013, 17.791]]}, "run_times": ["melt and quench of 2 cells with the learned potential PET-MAD, 64 runs (162 atoms): 2,029 to 4,530 s each on 4 vCPUs (AMD EPYC, Intel Xeon).", "r²SCAN relaxation, 128 runs (162 atoms): 105 to 1,453 s each on 16 vCPUs (AMD EPYC, Intel Xeon).", "HSE06 single point, 4 runs (162 atoms): 361 to 460 s each on 16 vCPUs (AMD EPYC)."]}